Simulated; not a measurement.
{"formula": "Y6Si2SbTe3", "space_group": "C2/m", "property": "relaxed structure and formation energy", "method": {"name": "r²SCAN+rVV10", "program": "dft"}, "notes": ["A learned potential took the relaxation's first steps, and DFT finished it. No distortion of lower symmetry was looked for, except any that an order of spins or orbitals brings, so the crystal may be unstable against one.", "The values with spin–orbit coupling rest on a further run, with no atom moved. All the others leave it out.", "The hull is built from a list of measured and predicted phases of these elements, in the same method. Most of those were relaxed by a learned potential and then loosely by DFT, which in a few left the potential's cell as it was.", "In our tests the cohesive energies of 22 transition metals missed by 0.4 eV per atom on average, and a compound carries its elements' errors in proportion.", "The states at the Fermi level are averaged over about 0.1 eV.", "A label such as Y1 counts that element's sites, in the structure's order.", "The formation energy is relative to hcp Y (ferromagnetic in r²SCAN+rVV10, unlike the real metal; the moments lower that metal by about 40 meV per Y atom), diamond Si, rhombohedral Sb and trigonal Te.", "Our list of phases has no other structure of this formula, so none was compared."], "values": {"formation_energy_eV_per_atom": -1.405, "energy_above_hull_meV_per_atom": 4, "cohesive_energy_eV_per_atom": 5.24, "band_gap_eV": 0.0, "states_at_fermi_level_per_eV_per_atom": 0.2, "unenhanced_sommerfeld_coefficient_mJ_per_K2_per_mol_of_atoms": 0.47, "density_g_per_cm3": 5.41, "volume_Å3_per_atom": 27.98, "magnetic_order": "none", "formation_energy_with_spin_orbit_eV_per_atom": -1.401, "band_gap_with_spin_orbit_eV": 0.0, "states_at_fermi_level_with_spin_orbit_per_eV_per_atom": 0.2, "dimensions_of_bonding": 3, "is_polar": false, "nearest_neighbours_Å": {"Y–Si": 2.84, "Y–Sb": 3.01, "Y–Te": 3.08}, "neighbours": {"Y1": "2 Si at 2.89 Å, 1 Sb at 3.06 Å and 3 Te (1 at 3.10 and 2 at 3.19 Å)", "Y2": "3 Si (1 at 2.88 and 2 at 2.91 Å) and 3 Te at 3.19 Å", "Y3": "1 Si at 2.84 Å, 2 Sb at 3.01 Å and 3 Te (2 at 3.08 and 1 at 3.19 Å)", "Si": "6 Y at 2.84 to 2.91 Å [octahedron, angles 85 to 95°]", "Sb": "6 Y (4 at 3.01 and 2 at 3.06 Å) [octahedron, angles 83 to 97°]", "Te1": "6 Y (4 at 3.08 and 2 at 3.19 Å) [TeY₆ octahedron, angles 83 to 97°]", "Te2": "6 Y (1 at 3.10 and 5 at 3.19 Å) [TeY₆ octahedron, angles 82 to 96°]"}, "shortest_distances_of_other_pairs_Å": {"Y–Y": 3.92}, "lowest_mixture_of_other_formulas": [{"formula": "Y3SiTe2", "space_group": "Fddd", "share_of_atoms": 0.7, "formation_energy_eV_per_atom": -1.46, "structure_is_by_analogy": true}, {"formula": "Y6Sb5Te", "space_group": "C2/m", "share_of_atoms": 0.2, "formation_energy_eV_per_atom": -1.47, "structure_is_from": "Alexandria"}, {"formula": "YSi", "space_group": "Cmcm", "share_of_atoms": 0.1, "formation_energy_eV_per_atom": -0.925, "structure_is_from": "the Materials Project"}], "energy_above_that_mixture_meV_per_atom": 4}, "structure": {"cell": {"a": 18.787, "b": 4.261, "c": 8.646, "beta": 104}, "sites": [["Y", "4i", 0.1676, 0, 0.1101], ["Y", "4i", 0.1744, 0, 0.5671], ["Y", "4i", 0.4882, 0, 0.7492], ["Si", "4i", 0.3322, 0, 0.6646], ["Sb", "2a", 0, 0, 0], ["Te", "2c", 0, 0, 0.5], ["Te", "4i", 0.3369, 0, 0.166]], "relaxed_in": "r²SCAN+rVV10", "before_relaxation": {"source": "a calculated one from the Alexandria database", "space_group": "C2/m", "cell": {"a": 18.834, "b": 4.275, "c": 8.692, "beta": 103.97}, "sites": [["Y", "4i", 0.1679, 0, 0.1116], ["Y", "4i", 0.1743, 0, 0.5668], ["Y", "4i", 0.4881, 0, 0.7488], ["Si", "4i", 0.332, 0, 0.664], ["Sb", "2a", 0, 0, 0], ["Te", "2c", 0, 0, 0.5], ["Te", "4i", 0.337, 0, 0.1658]]}}, "notes_on_the_results": {"notes": ["Through its 3 Te, each Y shares edges with 3 Y, and corners with 9 Y (Y–Te–Y 82 to 180°). That count leaves out Si and Sb.", "The relaxed crystal is itself among the listed phases, one from Alexandria.", "No lower state came from starting with parallel spins."], "on_the_method": {"known_error": "On compounds with a large volume per atom in our tests, it missed measured formation enthalpies by 0.06 eV per atom and volumes by 1.7% on average. Its competing phases and elements may have used any of our builds. Put on one zero, their energies agreed within 0.13 meV per atom in nine of ten, but about one magnetic run in fifty ended in another state."}}, "run_times": {"relaxation_and_ground_state": ["The learned potential PET-MAD, first guess at the structure, which DFT may not use (12 atoms): 13 s on 4 vCPUs (AMD EPYC).", "r²SCAN+rVV10 single point (12 atoms, 36 k-points, spin-polarised): 22 s on 4 vCPUs (AMD EPYC).", "r²SCAN+rVV10 single point, 4 runs (12 atoms): from 7 s (96 k-points, light settings) to 15 s (288 k-points) on 16 vCPUs (AMD EPYC), summing to 43 s.", "r²SCAN+rVV10 relaxation (12 atoms, 135 k-points, 5 steps): 16 s on 16 vCPUs (AMD EPYC).", "r²SCAN+rVV10 single point with band energies (12 atoms, 135 k-points, bands at 204 k-points): 16 s on 16 vCPUs (AMD EPYC).", "r²SCAN+rVV10 single point with density of states (12 atoms, 80 k-points, 640-point k-mesh for the density of states): 18 s on 16 vCPUs (AMD EPYC).", "r²SCAN+rVV10+SOC single point with density of states (12 atoms, 80 k-points, 640-point k-mesh for the density of states): 57 s on 16 vCPUs (AMD EPYC).", "Together these used 42 vCPU-minutes."]}}